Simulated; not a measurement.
{"material": "amorphous Zn₁O₀.₇₃N₀.₁₈ on 4H-SiC", "family": "amorphous insulators on GaN and silicon carbide", "design": {"channel": "4H-SiC", "host": "Zn", "guest": null, "share": 0.3, "nitrogen": 0.2}, "what": "band alignment of amorphous Zn₁O₀.₇₃N₀.₁₈ on 4H-SiC(0001)", "method": "The line-up is the mean of 10 stacks in r²SCAN, and the insulator's edges are the median of 5 vibrating cells in dielectric-dependent PBE0. All were quenched with the learned potential PET-MAD. The channel's edges are HSE06's, with spin–orbit coupling. The code is our DFT code, but for the channel's lattice and spin–orbit shift and the permittivity, which are VASP's. The interfaces are abrupt, with no interlayer. A stack has a gap if r²SCAN gives it over 0.3 eV at its one k-point. The others are averaged in, and the barriers are unsound if they are the majority. The optical permittivity is from r²SCAN in VASP.", "check_against_measurements": {"summary": "Barriers for holes were compared with 18 photoemission values from three groups, mostly of simple oxides on GaN. A change of insulator within one group's values was 0.63 eV off, against 1.03 eV for predicting no change, but among the metal oxides alone it was hardly better than predicting no change. Barriers for electrons failed the same check (1.6 eV off, no better than no change), and oxynitrides, the interface's own dipole and the other properties are unchecked.", "properties": {"barrier for holes": {"bar": "missed, with an error in a change of 0.63 eV, where 0.5 was allowed and predicting no change gives 1.03", "least_change_taken_as_resolved": "0.65 eV"}}, "failed": {"barrier for electrons": "an error in a change of 1.63 eV, against a bar of 0.50 and 1.60 for predicting no change"}}, "known_limit": "Against 12 measured cases on GaN and SiC, ten of this method's conduction edges were within about 0.8 eV, as often high as low. MgO's was about 3 eV too low, and that of an oxide of Al and Ti 1.5 eV too high. So a change in the barrier for electrons between insulators was no better than predicting none.", "caveats": ["By our own rule, a cell is partly crystallised if its cations' strongest Bragg peak is over half a perfect crystal's. Glassy ones have 0.15 to 0.4 of it, and some lie between.", "The hybrid's gaps of these glasses can miss those of real films by about 2 eV either way. Silica's is 9.9 eV against a measured 8.9 (Afanas'ev and Stesmans, 2000), and MgO's barriers on GaN are 2.3 eV for holes and 0.1 for electrons, against a measured 1.2 and 2.8 (Supardan and colleagues, 2019)."], "percent_of_stacks_with_a_gap": 70.0, "channel_gap_ev": 3.137, "values": {"electron_barrier_ev": -2.315, "hole_barrier_ev": 1.337, "insulator_gap_ev": 2.158, "density_g_cm3": 5.049, "optical_permittivity": 4.873}, "standard_errors_of_sampling": {"electron_barrier_ev": 0.082, "hole_barrier_ev": 0.086, "insulator_gap_ev": 0.05, "density_g_cm3": 0.021, "optical_permittivity": 0.094}, "partly_crystallised_but_counted_with_the_rest": {"stacks": "0 of 10", "cells_of_the_glass": "0 of 5"}, "definitions": "The barrier for holes is the channel's valence edge less the insulator's, and that for electrons is the insulator's conduction edge less the channel's. By our own rule, the glass's valence edge passes over one filled level for every 20 anions, which in oxides usually puts it 0.2 to 0.7 eV under the highest, and with nitrogen can put it further. Its conduction edge passes over up to as many empty levels that are spread over fewer than ten atoms.", "run_times": ["r²SCAN and HSE06 on the channel's crystal in our DFT code (8 atoms): 8 s on 16 vCPUs (Intel Xeon).", "melt, quench and vibrations of the glass with PET-MAD, 6 runs (147 atoms): 2,649 to 4,424 s each on 4 vCPUs (AMD EPYC).", "r²SCAN relaxation of the glass in our DFT code, with no result: 371 s on 16 vCPUs (AMD EPYC).", "r²SCAN relaxation of the glass in our DFT code, 5 runs (147 atoms): 238 to 810 s each on 16 vCPUs (AMD EPYC, Intel Xeon).", "levels of the glass in our DFT code, once with HSE06 and twice with dielectric-dependent PBE0, 5 runs (147 atoms): 733 to 990 s each on 16 vCPUs (AMD EPYC).", "melt and quench of the insulator on the channel with PET-MAD, 10 runs (318 atoms): 708 to 2,526 s each on 16 vCPUs (AMD EPYC, Intel Xeon).", "r²SCAN relaxation of the stack in our DFT code, 10 runs (414 atoms): 269 to 983 s each on 16 vCPUs (AMD EPYC, Intel Xeon)."]}